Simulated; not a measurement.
{"formula": "Pd15Sn4Te", "space_group": "P4/mmm", "property": "optical response and colour of a metal", "method": {"name": "r²SCAN", "program": "dft", "known_error": "In our tests on 21 metals, its reflectance near 633 nm missed the measured one by 4 percentage points in the median, but by 19 to 28 in copper, TiN and AuAl₂, and in an earlier test by 38 in VN."}, "notes": ["The spectrum is that of independent particles, without local fields or spin–orbit coupling. The free electrons' damping isn't calculated, but taken as 0.1 eV. The transitions between bands are smeared by 0.1 eV, and their lifetimes, which would smooth peaks and dips, are left out.", "A reflectance is a flat surface's at normal incidence, and the colour is that of its mirror reflection in daylight. They and ε are means over polarisations. The film is free-standing and has that mean ε, and the sunlight is AM1.5G. The sphere is far smaller than the wavelength, and a value for a range is a mean over photon energy.", "The lowest plasmon is taken as the first energy at which ε₁ rises through zero with an ε₂ under 2, or under 5 if that zero is sharp. The strongest peak of energy loss can lie far higher. Over 8 eV ε₁ often grazes zero, so the plasmon can be many eV wide, and another zero could have counted. Its energy hasn't been tested against measurement."], "values": {"unscreened_plasma_energy_of_free_electrons_eV": 2.64, "least_unscreened_plasma_energy_over_polarisations_eV": 1.97, "polarisation_of_plasmon_and_onset": "across c", "lowest_plasmon_eV": 21.05, "interband_onset_eV": null, "reflectance_percent": {"450 nm": 63, "550 nm": 67, "633 nm": 66, "650 nm": 66}, "permittivity_at_633_nm": {"ε1": -8.5, "ε2": 34}, "interband_ε2": {"0.5 eV": 40, "0.75 eV": 42, "1 eV": 53, "1.25 eV": 51, "1.5 eV": 42, "2 eV": 33, "3 eV": 11, "5 eV": 6.0}, "plasmonic_quality_−ε1/ε2_at_633_nm": 0.25, "colour_CIELAB": {"L*": 85, "a*": -1, "b*": 3, "C*": 3}, "sunlight_absorbed_by_an_opaque_piece_percent": 36, "daylight_through_a_10_nm_film_percent": 16, "width_of_hyperbolic_range_eV": 0.0, "absorption_of_a_small_sphere_in_water_um2_per_um3": {"400 to 700 nm": 14, "700 to 1350 nm": 3.0}, "mean_interband_ε2_from_800_to_2500_nm": 46}, "structure": {"cell": {"a": 4.018, "c": 20.038}, "sites": [["Pd", "1a", 0, 0, 0], ["Pd", "2e", 0, 0.5, 0.5], ["Pd", "2g", 0, 0, 0.2009], ["Pd", "2g", 0, 0, 0.4002], ["Pd", "4i", 0, 0.5, 0.1032], ["Pd", "4i", 0, 0.5, 0.3008], ["Sn", "2h", 0.5, 0.5, 0.2029], ["Sn", "2h", 0.5, 0.5, 0.4011], ["Te", "1c", 0.5, 0.5, 0]], "relaxed_in": "r²SCAN", "starting_structure": "a calculated one from the Alexandria database"}, "ground_state": {"method": "r²SCAN", "program": "dft", "energy_above_hull_meV_per_atom": 23, "magnetic_order": "none"}, "notes_on_the_results": {"notes": ["The free electrons' plasma energy is 2.64 eV (2.9 across c and 2.0 along c). The plasmon is given for light polarised across c, where the crystal conducts best. That polarisation's ε₁ first rises through zero at 0.41 eV, but with an ε₂ of 52 that is too damped to count as a plasmon. The lowest zero that is sharp, or has little loss, is the plasmon at 21.05 eV.", "Up to 8 eV, the mean ε₂ of the transitions between bands has a local peak of 54 at 1.1 eV. For light polarised across c, the ε₂ of the transitions between bands is already over 1 at 0.3 eV, the lowest energy that is looked at, so no onset is given. A clear window, in which it stays under 1 just above the plasmon, is looked for only where the plasmon lies under 5 eV.", "At 633 nm, depending on the polarisation, it reflects 65% across c and 69% along c, a contrast of 4 points.", "The absorption of a small sphere of it in water has no strong, clear peak between 0.5 and 5 eV, but rises to 68 μm² per μm³ by 5 eV. The sphere's plasmon needs ε₁ near −3.5 and a small ε₂.", "From 4.91 eV to 5.18 eV, ε₁ is negative for one polarisation and positive for another, and that is the widest of several such stretches. But to count as hyperbolic it has to be larger in size than ε₂ in both, and no such range is 0.05 eV wide. Within that stretch it comes nearest at 5.09 eV, where ε is −0.36 + 6.1i across c and 0.40 + 6.4i along c."]}, "run_times": {"this_property": ["r²SCAN single point with independent-particle optics (20 atoms, 256 k-points, 128-point k-mesh for the optics, 348 bands, k·p interpolation between the k-points): 2.4 min on 16 vCPUs (Intel Xeon)."]}}